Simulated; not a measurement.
{"material": "amorphous SiO₂/largely crystalline HfO₂ with an oxide layer of 50% La and 50% W, at 10.9×10¹⁴ cations/cm²", "family": "thinner and thicker dipole layers between amorphous silica and largely crystalline hafnia", "design": {"dopant": "W", "codopant": "La", "share": 50, "cations": 12}, "added_cations_1e14_per_cm2": {"La": 5.44, "W": 5.44}, "method": "Learned potentials made this structure. NEP89 quenched the two films, and PET-MAD relaxed them, and then, with every mass set to 25 u, melted the middle of the stack at 5000 K, held it at 3200 K for 4.5 ps, cooled it to 1400 K in 9 ps and then to 100 K, and relaxed it. r²SCAN at 500 eV (PAW, Γ point, dipole correction) then relaxed it for up to 12 steps, towards 0.12 eV/Å. Atoms tagged 0 stayed where the potentials put them, and those tagged 2 moved as one body. The undoped stacks' and crystalline oxides' values were calculated beforehand in the DFT code, with the same PAW files. A threshold shift is the vacuum step of a blank, which is the same stack with a layer of HfO₂, less this stack's. The blank's layer has as many cations as this one. What HSE06 adds to the blank is taken from a blank with eight. No cell was tested for whether bonds still join the silica to the hafnia.", "check_against_measurements": "At this dose the method failed its check. With La, Al and Y, mean shifts from the blank were 0.37 V off, where predicting no shift gives 0.29, though the three came out in the measured order. From the stack with no layer, which wasn't the check's zero, they were 0.20 V off. The measured values were interpolated or scaled from other doses, and the other elements and quantities are unchecked at this one. Measured with La alone, in other stacks: −55 mV for each 10¹⁴/cm² (Suarez-Segovia et al., IEEE Electron Device Letters), and −0.35 V from a cap of unknown dose (Sato et al., VLSI Symposium 2008). No measured shift was compared for W.", "limits": "There is no silicon channel, gate metal or fixed charge, and the layer was put at the interface by hand. The potentials have no explicit long-range electrostatics. PET-MAD's energies favour large dipoles more than r²SCAN's do, so it probably exaggerates differences between layers. The slab's free faces can set its gap. The melt's height is fixed by an assumed volume for each oxide, which the added thickness mostly repeats.", "note": "This is one small glass. Its step scatters from glass to glass by 0.6 to 1.2 V, depending on the layer, so only the mean of many is a prediction. A state's shares are as the DFT code divides it among the atoms, and another division would give other shares.", "zero_of_the_shifts": "The blank only adds HfO₂ to HfO₂, which should shift nothing, yet its vacuum step lies 0.41 ± 0.05 V from that of the stack with no layer, for an unknown cause. So the zero of these shifts is unsure by about that much, and those from the blank were mostly more negative than the measured ones.", "threshold_shift_of_all_cells_V": {"mean": -0.725, "standard_error": 0.071, "cells": 125, "mean_from_the_stack_with_no_layer": -0.318}, "r2SCAN": {"vacuum_step_hafnia_less_silica_eV": -0.597, "slab_gap_eV": 3.262, "highest_filled_state_shares": {"Si": 0.01, "O": 0.95, "Hf": 0.03, "La": 0.02, "W": 0.0}, "lowest_empty_state_shares": {"Si": 0.01, "O": 0.39, "Hf": 0.02, "La": 0.03, "W": 0.56}, "threshold_shift_V": -1.247, "largest_force_left_eV_per_angstrom": 0.33, "dopants": {"La": {"effective_coordination_number": 5.42, "oxygen_bond_angstrom": 2.428, "share_of_its_oxygens_on_Si": 0.45, "share_of_its_oxygens_on_Hf": 0.21}, "W": {"effective_coordination_number": 4.45, "oxygen_bond_angstrom": 1.829, "share_of_its_oxygens_on_Si": 0.16, "share_of_its_oxygens_on_Hf": 0.2}}, "Si_O_Si_bridges": 41, "oxygens_on_one_Si": 15, "O_O_bonds": 0}, "structure_from_the_learned_potentials": {"cell_angstrom": [10.5, 10.5, 32.0], "elements": "Si O O O O Si O Si O O O O O O O O Si O O O O Si Si O Si Si Si Si O O O O O O O O O Si O O O Si Si O O O Si O Si Si Si Si O O Si O O O O O O O Si Si O O Si Si O Si O O Hf O O O Hf O O Hf O Hf Hf Hf O O O Hf Hf Hf O O O O O O O O O O O Hf O Hf Hf O O O Hf Hf O Hf O Hf O O O O O Hf Hf O O O O O Hf O O O O Hf Hf O Hf O O O O O O O Hf Hf La W O O La O O La W O La O O W W O O O O O W O O O La O O O O O O O O La O O O O W", "tags": "111110011001101000000000011101110111111111001001100110110110101100000001212111111121211212121212122122221121111111212222212221112212211122221222111111111111111111111111111111111111111", "positions_angstrom": [[1.63, 9.613, 11.368], [6.125, 3.825, 11.409], [4.45, 6.18, 15.467], [1.933, 8.036, 11.204], [4.027, 0.215, 10.216], [8.188, 0.898, 6.798], [1.486, 5.811, 5.149], [4.169, 0.466, 11.804], [8.253, 5.446, 11.0], [5.612, 6.841, 7.146], [10.018, 4.666, 8.408], [8.091, 3.143, 9.839], [8.898, 4.876, 13.411], [2.063, 1.444, 7.769], [8.741, 9.247, 10.403], [3.98, 1.221, 5.82], [5.26, 0.381, 6.391], [0.76, 6.857, 7.464], [5.217, 0.581, 7.992], [10.128, 4.132, 5.902], [8.543, 2.496, 7.125], [6.962, 6.324, 7.944], [1.515, 7.2, 6.058], [6.756, 0.891, 5.986], [4.861, 9.972, 9.1], [9.491, 5.048, 11.935], [9.424, 2.413, 10.442], [5.432, 3.076, 12.693], [9.312, 0.175, 5.824], [1.504, 5.815, 9.735], [9.485, 8.665, 16.483], [10.156, 3.598, 11.405], [3.102, 7.544, 6.272], [0.181, 9.726, 12.107], [8.416, 9.675, 13.138], [4.181, 2.115, 12.041], [6.242, 9.388, 9.714], [0.884, 0.944, 19.149], [1.493, 10.328, 9.947], [10.419, 1.779, 9.311], [6.485, 5.354, 9.199], [8.024, 7.922, 16.357], [1.259, 4.335, 5.862], [4.125, 8.691, 8.407], [0.106, 6.235, 11.946], [7.865, 5.227, 7.079], [2.407, 1.551, 6.139], [7.609, 4.578, 15.697], [8.671, 5.44, 14.925], [0.943, 5.465, 8.286], [9.067, 4.085, 7.157], [7.728, 9.172, 9.129], [4.718, 8.771, 14.468], [0.387, 9.993, 7.688], [9.087, 10.096, 11.756], [10.152, 0.587, 18.03], [1.448, 0.438, 5.443], [9.001, 1.194, 11.424], [2.68, 10.436, 12.304], [7.754, 7.709, 8.377], [0.026, 2.892, 16.269], [8.077, 10.421, 8.143], [7.175, 4.426, 10.339], [1.596, 6.452, 11.221], [0.643, 8.482, 5.506], [5.111, 9.277, 6.067], [0.287, 9.986, 6.065], [4.492, 8.036, 6.95], [2.027, 2.975, 5.405], [0.948, 0.635, 8.689], [1.867, 4.512, 7.366], [7.835, 7.072, 17.704], [8.498, 9.685, 25.312], [0.992, 1.116, 20.891], [4.618, 9.678, 26.799], [3.556, 2.811, 23.058], [10.114, 0.922, 22.718], [6.295, 0.977, 21.121], [6.029, 2.668, 22.975], [5.089, 4.516, 22.725], [1.39, 4.44, 21.339], [10.204, 7.94, 22.751], [0.664, 0.924, 26.409], [4.903, 7.959, 22.69], [7.383, 0.936, 25.029], [8.198, 3.318, 18.69], [8.824, 6.06, 23.049], [5.915, 0.931, 26.423], [7.541, 9.756, 21.307], [3.255, 6.169, 25.318], [3.539, 8.04, 21.15], [1.809, 9.671, 26.837], [2.01, 4.159, 15.032], [4.618, 6.173, 26.8], [6.273, 7.805, 20.968], [1.81, 6.169, 26.837], [0.972, 7.801, 21.094], [7.063, 6.185, 26.851], [1.813, 2.67, 26.836], [4.071, 5.092, 21.019], [4.668, 4.429, 24.835], [0.666, 7.922, 26.414], [4.664, 0.926, 24.837], [0.665, 4.422, 26.413], [2.313, 2.596, 21.5], [10.208, 5.585, 15.441], [4.621, 2.681, 26.792], [0.361, 0.313, 15.1], [2.203, 9.616, 21.282], [2.306, 6.287, 21.54], [6.115, 6.248, 22.986], [4.905, 0.854, 22.689], [1.901, 6.543, 16.533], [10.365, 4.388, 22.799], [9.911, 0.936, 24.826], [3.54, 9.625, 23.197], [9.915, 7.93, 24.83], [4.668, 7.921, 24.84], [9.868, 9.685, 26.784], [5.914, 4.431, 26.425], [8.501, 6.185, 25.318], [2.424, 6.067, 19.392], [7.386, 7.933, 25.032], [7.064, 2.682, 26.845], [7.06, 9.682, 26.842], [0.821, 9.73, 22.761], [7.506, 2.566, 21.585], [8.794, 9.714, 23.175], [2.137, 0.921, 25.021], [9.869, 6.179, 26.791], [8.726, 2.616, 23.231], [8.499, 2.686, 25.314], [3.254, 9.672, 25.32], [9.339, 3.68, 21.148], [7.572, 6.281, 21.45], [8.996, 5.796, 19.923], [9.912, 4.433, 24.829], [2.141, 7.92, 25.028], [7.385, 4.438, 25.034], [2.137, 4.421, 25.023], [7.77, 9.359, 19.348], [9.871, 2.681, 26.786], [5.916, 7.929, 26.427], [3.253, 2.673, 25.315], [5.827, 8.246, 18.482], [9.94, 1.239, 16.302], [2.24, 1.255, 18.17], [5.032, 5.548, 18.37], [9.753, 8.121, 18.997], [4.499, 4.088, 13.55], [8.259, 1.2, 15.832], [5.462, 4.095, 15.813], [9.617, 4.054, 19.297], [2.621, 5.566, 12.037], [2.351, 3.612, 12.912], [8.213, 7.044, 14.927], [2.089, 8.029, 14.474], [3.609, 4.769, 19.092], [4.058, 1.332, 17.769], [0.058, 5.035, 17.991], [0.824, 2.58, 23.012], [3.804, 8.474, 17.052], [6.703, 4.429, 21.248], [5.003, 2.858, 17.854], [1.217, 4.962, 16.455], [5.462, 10.366, 12.423], [3.455, 0.788, 21.283], [3.375, 3.051, 19.815], [10.405, 8.524, 14.368], [4.307, 1.026, 16.054], [0.837, 6.206, 23.039], [6.344, 2.347, 13.767], [8.842, 8.029, 21.286], [6.06, 9.634, 22.807], [3.549, 6.212, 23.191], [1.216, 9.799, 19.438], [8.812, 0.906, 21.195], [6.454, 0.01, 14.445], [6.781, 8.926, 16.27], [0.355, 2.658, 19.185], [2.62, 4.213, 17.563], [4.908, 0.073, 18.628], [3.648, 7.784, 15.423]]}, "structure_after_r2SCAN": {"cell_angstrom": [10.5, 10.5, 32.0], "elements": "Si O O O O Si O Si O O O O O O O O Si O O O O Si Si O Si Si Si Si O O O O O O O O O Si O O O Si Si O O O Si O Si Si Si Si O O Si O O O O O O O Si Si O O Si Si O Si O O Hf O O O Hf O O Hf O Hf Hf Hf O O O Hf Hf Hf O O O O O O O O O O O Hf O Hf Hf O O O Hf Hf O Hf O Hf O O O O O Hf Hf O O O O O Hf O O O O Hf Hf O Hf O O O O O O O Hf Hf La W O O La O O La W O La O O W W O O O O O W O O O La O O O O O O O O La O O O O W", "tags": "111110011001101000000000011101110111111111001001100110110110101100000001212111111121211212121212122122221121111111212222212221112212211122221222111111111111111111111111111111111111111", "positions_angstrom": [[1.617, 9.564, 11.345], [6.036, 3.667, 11.325], [4.616, 6.017, 15.542], [1.938, 8.001, 11.142], [4.048, 0.173, 10.252], [8.188, 0.898, 6.798], [1.486, 5.811, 5.149], [4.158, 0.359, 11.859], [8.126, 5.305, 11.275], [5.612, 6.841, 7.146], [10.018, 4.666, 8.408], [8.109, 3.133, 9.836], [9.373, 4.753, 13.543], [2.063, 1.444, 7.769], [8.733, 9.237, 10.409], [3.98, 1.221, 5.82], [5.26, 0.381, 6.391], [0.76, 6.857, 7.464], [5.217, 0.581, 7.992], [10.128, 4.132, 5.902], [8.543, 2.496, 7.125], [6.962, 6.324, 7.944], [1.515, 7.2, 6.058], [6.756, 0.891, 5.986], [4.861, 9.972, 9.1], [9.54, 4.991, 11.968], [9.439, 2.396, 10.434], [5.408, 2.969, 12.672], [9.312, 0.175, 5.824], [1.582, 5.781, 9.702], [9.668, 8.478, 16.549], [10.201, 3.584, 11.338], [3.102, 7.544, 6.272], [0.18, 9.661, 12.095], [8.416, 9.676, 13.154], [4.143, 2.003, 12.088], [6.244, 9.39, 9.702], [1.076, 0.567, 19.228], [1.499, 10.342, 9.95], [10.413, 1.776, 9.274], [6.557, 5.36, 9.234], [8.214, 7.739, 16.386], [1.259, 4.335, 5.862], [4.125, 8.691, 8.407], [0.012, 6.283, 11.75], [7.865, 5.227, 7.079], [2.407, 1.551, 6.139], [7.702, 4.402, 15.596], [8.904, 5.258, 15.04], [0.943, 5.465, 8.286], [9.067, 4.085, 7.157], [7.73, 9.171, 9.135], [4.791, 8.667, 14.65], [0.387, 9.993, 7.688], [9.098, 10.07, 11.773], [10.311, 0.271, 18.132], [1.448, 0.438, 5.443], [9.049, 1.17, 11.417], [2.665, 10.328, 12.318], [7.754, 7.709, 8.377], [0.133, 2.663, 16.493], [8.077, 10.421, 8.143], [7.146, 4.364, 10.386], [1.563, 6.424, 11.19], [0.643, 8.482, 5.506], [5.111, 9.277, 6.067], [0.287, 9.986, 6.065], [4.492, 8.036, 6.95], [2.027, 2.975, 5.405], [0.948, 0.635, 8.689], [1.867, 4.512, 7.366], [8.001, 6.856, 17.713], [8.829, 9.251, 25.409], [1.276, 0.727, 20.969], [4.948, 9.244, 26.895], [3.876, 2.376, 23.124], [10.437, 0.509, 22.816], [6.574, 0.559, 21.254], [6.354, 2.233, 23.134], [5.405, 4.073, 22.84], [1.66, 4.009, 21.412], [10.499, 7.505, 22.832], [0.994, 0.49, 26.506], [5.186, 7.546, 22.778], [7.714, 0.502, 25.125], [8.493, 2.939, 18.682], [9.128, 5.645, 23.131], [6.245, 0.497, 26.519], [7.836, 9.34, 21.464], [3.586, 5.735, 25.414], [3.811, 7.618, 21.237], [2.139, 9.237, 26.933], [2.06, 3.94, 15.121], [4.948, 5.739, 26.896], [6.543, 7.426, 21.084], [2.14, 5.734, 26.933], [1.255, 7.358, 21.176], [7.393, 5.751, 26.947], [2.143, 2.236, 26.932], [4.333, 4.473, 21.084], [4.998, 3.995, 24.931], [0.996, 7.488, 26.51], [4.994, 0.492, 24.934], [0.995, 3.987, 26.509], [2.625, 2.187, 21.55], [10.33, 5.352, 15.807], [4.951, 2.247, 26.888], [0.396, 0.194, 15.166], [2.445, 9.186, 21.306], [2.585, 5.848, 21.61], [6.399, 5.833, 23.086], [5.182, 0.423, 22.793], [2.149, 6.28, 16.704], [10.665, 3.953, 22.886], [10.241, 0.502, 24.922], [3.85, 9.196, 23.297], [10.245, 7.496, 24.926], [4.998, 7.487, 24.937], [10.198, 9.251, 26.88], [6.245, 3.997, 26.521], [8.831, 5.751, 25.414], [2.721, 5.614, 19.491], [7.716, 7.499, 25.129], [7.394, 2.248, 26.941], [7.391, 9.248, 26.938], [1.123, 9.307, 22.818], [7.794, 2.146, 21.726], [9.116, 9.283, 23.277], [2.467, 0.487, 25.118], [10.199, 5.745, 26.888], [9.07, 2.211, 23.331], [8.829, 2.252, 25.41], [3.584, 9.238, 25.416], [9.582, 3.312, 21.24], [7.834, 5.885, 21.549], [9.138, 5.404, 19.982], [10.243, 3.999, 24.925], [2.472, 7.486, 25.124], [7.716, 4.004, 25.13], [2.468, 3.987, 25.119], [8.021, 9.016, 19.485], [10.202, 2.247, 26.882], [6.247, 7.494, 26.523], [3.584, 2.239, 25.411], [6.053, 8.082, 18.566], [10.002, 1.029, 16.463], [2.412, 0.834, 18.246], [5.288, 5.565, 18.636], [9.943, 7.708, 19.04], [4.514, 4.016, 13.515], [8.309, 1.028, 16.004], [5.554, 3.815, 15.785], [9.86, 3.676, 19.393], [2.492, 5.549, 12.115], [2.342, 3.548, 12.967], [8.464, 6.87, 14.96], [2.178, 7.85, 14.684], [4.034, 4.437, 19.17], [4.167, 1.472, 18.042], [0.393, 4.767, 18.256], [1.161, 2.156, 23.088], [3.975, 8.261, 17.222], [6.975, 3.999, 21.384], [5.264, 3.048, 18.147], [1.444, 4.708, 16.645], [5.42, 10.247, 12.521], [3.727, 0.35, 21.381], [3.584, 2.533, 19.727], [10.555, 8.474, 14.415], [4.441, 1.482, 16.262], [1.146, 5.774, 23.124], [6.349, 2.249, 13.733], [9.119, 7.618, 21.383], [6.363, 9.214, 22.945], [3.858, 5.754, 23.246], [1.342, 9.399, 19.532], [9.105, 0.5, 21.322], [6.513, -0.11, 14.525], [6.975, 8.745, 16.294], [0.586, 2.287, 19.316], [2.912, 3.889, 17.611], [5.134, 0.144, 18.596], [3.774, 7.596, 15.587]]}, "run_times": ["melt and quench of 2 cells with the learned potential PET-MAD, 64 runs (183 atoms): 2,870 to 6,989 s each on 4 vCPUs (AMD EPYC, Intel Xeon).", "r²SCAN relaxation, 127 runs (183 atoms): 169 to 1,057 s each on 16 vCPUs (AMD EPYC, Intel Xeon).", "HSE06 single point, 3 runs (183 atoms): 567 to 1,254 s each on 16 vCPUs (AMD EPYC, Intel Xeon)."]}